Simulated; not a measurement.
{"formula": "NbAl3", "space_group": "I4/mmm", "property": "Seebeck coefficient against doping and temperature", "of": {"carriers": "electrons"}, "method": {"name": "Boltzmann equation at a constant relaxation time, on r²SCAN's bands with spin–orbit coupling", "program": "The DFT code and BoltzTraP2 26.3.1", "known_error": "In our tests on six undoped semimetals at 300 K, it had the wrong sign in four, and missed the measured coefficients by 9 to 177 μV/K. Our only test on a doped crystal whose bands overlap by over 0.1 eV in r²SCAN was Cu₃SbSe₄, which is really a semiconductor, and there it missed measured coefficients by up to 340 μV/K."}, "notes": ["BoltzTraP2 interpolated the bands from 699 k-points that symmetry leaves distinct, and misses further points near the edges by about 1 meV.", "Each mass is that of one parabolic band with as many electrons and the same conductivity or Seebeck coefficient. Those are of the electrons alone, and count the undoped crystal's own among them.", "The values without an axis are for grains of all orientations side by side.", "While one sign of carrier conducts, the coefficient depends on how the relaxation time changes with energy, and not on its length. The second set of values has scattering in proportion to the density of states, which in doped crystals missed measurements by more, nearly always falling short, and sometimes had the wrong sign. Among undoped semimetals it had the measured sign in CoSi, NbP, NbAs and TaAs, but on r²SCAN's bands not in Fe₂VAl.", "Doping only moves the Fermi level in the static crystal's bands, which is crude at 10²¹ per cm³. Phonon drag and polarons are left out, and whether the crystal can be so doped or so heated isn't calculated."], "caution": "Some of these results are doubtful; see the notes after them.", "values": {"net_doping_per_cm3": [1e+18, 1e+19, 1e+20, 1e+21], "seebeck_coefficient_microvolt_per_K": {"300 K": [1, 1, -1, -14], "600 K": [14, 13, 10, -24], "900 K": [19, 18, 14, -30]}, "seebeck_coefficient_with_scattering_by_density_of_states_microvolt_per_K": {"300 K": [-75, -74, -66, 6], "600 K": [-70, -69, -65, -3], "900 K": [-61, -61, -58, -12]}, "seebeck_coefficient_by_axis_microvolt_per_K": {"a": {"300 K": [11, 11, 10, -15], "600 K": [29, 28, 25, -23], "900 K": [36, 36, 31, -28]}, "c": {"300 K": [-15, -16, -18, -12], "600 K": [-8, -8, -12, -24], "900 K": [-5, -5, -10, -33]}}, "conductivity_over_relaxation_time_1e18_per_ohm_m_s": {"300 K": [47, 47, 47, 59], "600 K": [51, 51, 51, 60], "900 K": [56, 56, 55, 63]}, "conductivity_over_relaxation_time_by_axis_1e18_per_ohm_m_s": {"a": {"300 K": [44, 44, 44, 44], "600 K": [46, 45, 44, 45], "900 K": [48, 48, 47, 48]}, "c": {"300 K": [53, 53, 55, 91], "600 K": [62, 62, 63, 90], "900 K": [71, 71, 72, 92]}}, "undoped_seebeck_coefficient_microvolt_per_K": {"300 K": 1, "600 K": 14, "900 K": 19}, "undoped_seebeck_coefficient_with_scattering_by_density_of_states_microvolt_per_K": {"300 K": -75, "600 K": -70, "900 K": -61}, "undoped_seebeck_coefficient_by_axis_microvolt_per_K": {"a": {"300 K": 11, "600 K": 29, "900 K": 36}, "c": {"300 K": -15, "600 K": -8, "900 K": -5}}, "undoped_conductivity_over_relaxation_time_1e18_per_ohm_m_s": {"300 K": 47, "600 K": 51, "900 K": 56}, "undoped_conductivity_over_relaxation_time_by_axis_1e18_per_ohm_m_s": {"a": {"300 K": 44, "600 K": 46, "900 K": 48}, "c": {"300 K": 53, "600 K": 62, "900 K": 71}}, "undoped_carriers_of_each_sign_per_cm3": {"300 K": 3.4e+20, "600 K": 4.1e+20, "900 K": 4.9e+20}, "fermi_level_above_the_conduction_band_bottom_eV": {"300 K": [0.1, 0.1, 0.11, 0.35], "600 K": [0.12, 0.12, 0.14, 0.35], "900 K": [0.15, 0.15, 0.16, 0.35]}, "conductivity_mass_in_electron_masses": {"300 K": [0.36, 0.36, 0.36, 0.48], "600 K": [0.38, 0.38, 0.38, 0.48], "900 K": [0.41, 0.41, 0.41, 0.5]}, "seebeck_mass_in_electron_masses": {"300 K": [1.1, 1.1, 0.99, 0.48], "600 K": [0.77, 0.77, 0.73, 0.5], "900 K": [0.67, 0.67, 0.65, 0.57]}, "highest_power_factor_over_relaxation_time_1e10_W_per_m_K2_s": {"300 K": 1.1, "600 K": 3.3, "900 K": 5.8}, "doping_at_that_power_factor_per_cm3": {"300 K": 1e+21, "600 K": 1e+21, "900 K": 1e+21}, "seebeck_coefficient_at_that_power_factor_microvolt_per_K": {"300 K": -14, "600 K": -24, "900 K": -30}, "overlap_of_these_bands_eV": 0.3}, "structure": {"cell": {"a": 3.834, "c": 8.577}, "sites": [["Nb", "2a", 0, 0, 0], ["Al", "2b", 0, 0, 0.5], ["Al", "4d", 0, 0.5, 0.25]], "relaxed_in": "r²SCAN", "starting_structure": "a calculated one from the Materials Project"}, "ground_state": {"method": "r²SCAN", "program": "dft", "energy_above_hull_meV_per_atom": 0, "magnetic_order": "none"}, "notes_on_the_results": {"notes": ["The undoped crystal's own electrons and holes change the coefficient by 10 μV/K or more up to 10²⁰ per cm³ at 300 K, up to 10²⁰ at 600 K and up to 10²¹ at 900 K, and the second set's often at heavier doping and lower temperature too. Those values, of which some even have their sign reversed, hang on the overlap, and on giving electrons and holes the same relaxation time. HSE06 gives these bands no gap.", "The bands have an overlap of 0.30 eV, against an overlap of 0.32 eV without spin–orbit coupling. A narrow gap or an overlap can change much with the method, and these results with it.", "Within 0.3 eV of their bottom, the conduction bands have minima at a point near k = (0.12, 0.11, 0.9) (8 valleys). Here k is in the reciprocal axes of the conventional cell. Valleys with a barrier of under 15 meV between them count as one.", "If the real crystal has a gap, even HSE06 may leave it too narrow or closed, since the structure was relaxed without one, which can move the bonds that set it.", "The undoped values hang on the overlap, and the coefficient above all on the assumption that electrons and holes have the same relaxation time. At 300, 600 and 900 K the two sets disagree even in its sign, so the bands alone don't settle it.", "The highest power factor is sought among the dopings of 10¹⁷ to 10²¹ per cm³ that give the coefficient the carriers' own sign, and leave the Fermi level within 0.5 eV of the overlap. At 300, 600 and 900 K it is still rising at one of those limits. At 300, 600 and 900 K its coefficient is under 100 μV/K in size, so the carriers' own conduction of heat would leave a poor thermoelectric."]}, "run_times": {"this_property": ["r²SCAN+SOC single point with band energies, 4 runs (4 atoms, 864 k-points): from 7 s (bands at 66 k-points) to 14 s (bands at 246 k-points) on 16 vCPUs, summing to 40 s.", "BoltzTraP2, band interpolation and Boltzmann transport (4 atoms, 6 bands, 699 irreducible k-points): 43 s on 4 vCPUs (AMD EPYC).", "BoltzTraP2, band interpolation and search for valleys (4 atoms, 6 bands, 699 irreducible k-points): 38 s on 4 vCPUs (AMD EPYC).", "Together these used 16 vCPU-minutes."]}}